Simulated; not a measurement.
{"formula": "Ba4SrMn2O9", "space_group": "P321", "property": "orbital make-up of the electronic states", "method": {"name": "r²SCAN+U (U = 1.7 eV on Mn), with Löwdin's projections of the states", "program": "our DFT code", "known_error": "In our tests on eleven compounds of Cr to Ni, VASP's U, which acts on other orbitals than our DFT code's, gave the d states 1 to 9 points more of the valence edge, in one made the lowest empty state another band's, and moved the d states' centre up by up to 0.4 eV and the anion's p down by up to 0.6 in the five where those were compared, while another choice of orbitals often changes a share by 10 to 60% of itself."}, "notes": ["Our DFT code projects the states on free atoms' orbitals, made orthogonal by Löwdin's method, and our own script averages over energy, so counts and shares are approximate.", "A shell's centre is the mean energy of the middle 80% of its filled states, over all its element's atoms, and its marks are the means around their 10% and 90% points. Its count includes its share of the bonds, so a formally empty shell has one too.", "What a shell has below the lowest energy that is counted, as in the 2s bands of N, O and F, is left out, so its count can be short.", "Energies are from the valence-band top, and states are counted down to −12 eV, or −17 for Ba 5p. A shell may have gaps between its marks, so its centre is a mean and needn't be a level. Weight in a distant band can pull a mark far out, and the centre too.", "The U lowers the filled states of the shell that it acts on and raises the empty ones, so these figures depend on its size.", "The shares of the highest filled and the lowest empty state are means over any states that are degenerate with them. Those within 0.3 eV can differ, since a flatter band nearby can outweigh that state.", "The rest of the states lies in shells that aren't named, such as most elements' outer s, or in no orbital, as between the atoms. Most metals' empty p shells aren't projected on, so their neighbours' counts and shares take in part of that weight.", "The empty d shells of Ba and Sr are projected on for the shares, and not for the counts.", "The d shells of Ba and Sr are wide enough to take in part of the neighbours' states, so their weight in the filled states can be too high.", "These states are calculated without spin–orbit coupling, which would split Ba 5p.", "The remaining notes are on the crystal's structure and ground state.", "In our tests on oxides, the gap in r²SCAN with a U missed measured ones by 0.5 eV on average, and was about as often too wide as too narrow.", "r²SCAN+U can choose the wrong magnetic order, or give one to a crystal that really has none."], "structure": {"cell": {"a": 10.116, "c": 8.438}, "sites": [["Ba", "3e", 0.3612, 0, 0], ["Ba", "3f", 0.3257, 0, 0.5], ["Ba", "6g", 0.0305, 0.6919, 0.7386], ["Sr", "1a", 0, 0, 0], ["Sr", "2d", "1/3", "2/3", 0.2474], ["Mn", "2c", 0, 0, 0.3472], ["Mn", "2d", "1/3", "2/3", 0.591], ["Mn", "2d", "1/3", "2/3", 0.9], ["O", "3f", 0.8567, 0, 0.5], ["O", "6g", 0.007, 0.1628, 0.2221], ["O", "6g", 0.1801, 0.5261, 0.7467], ["O", "6g", 0.1835, 0.6807, 0.0254], ["O", "6g", 0.1833, 0.6769, 0.4681]], "relaxed_in": "r²SCAN+U (U = 1.7 eV on Mn)", "starting_structure": "a guess, made by putting other elements into another crystal's structure, and relaxing or resizing it with learned potentials"}, "values": {"filled_shells": {"Ba 5p": {"electrons_per_atom": 5.9, "centre_eV": -10.69, "lower_mark_eV": -11.1, "upper_mark_eV": -9.7}, "Mn 3d": {"electrons_per_atom": 4.8, "centre_eV": -3.33, "lower_mark_eV": -4.8, "upper_mark_eV": -0.7}, "O 2p": {"electrons_per_atom": 5.2, "centre_eV": -1.61, "lower_mark_eV": -3.7, "upper_mark_eV": -0.3}}, "shares_within_0.3_eV_of_the_valence_band_top_percent": {"O 2p": 86, "Mn 3d": 7, "Ba 5d": 3, "Sr 4d": 1, "the rest": 4}, "shares_within_0.3_eV_of_the_conduction_band_bottom_percent": {"Mn 3d": 51, "O 2p": 35, "Ba 5d": 7, "Sr 4d": 1, "the rest": 6}, "shares_of_the_highest_filled_state_percent": {"O 2p": 88, "Mn 3d": 6, "Ba 5d": 2, "the rest": 4}, "shares_of_the_lowest_empty_state_percent": {"Mn 3d": 49, "O 2p": 34, "Ba 5d": 10, "the rest": 6}}, "ground_state": {"method": "r²SCAN+U", "program": "our DFT code", "energy_above_hull_meV_per_atom": 0, "magnetic_order": "antiferromagnetic"}, "notes_on_the_results": {"notes": ["The highest energy at which Ba 5p holds most of the states is −10.24 eV, and the next band begins 5.15 eV above that."]}, "run_times": {"this_property": ["Our DFT code, r²SCAN+U single point with density of states, 2 runs (48 atoms, 3×3×3 k-mesh, 7×7×7 k-mesh for the density of states, spin-polarised): 19 to 20 min each on 16 vCPUs (AMD EPYC).", "Of these, the runs added for the analysis of the shells (methods run: r²SCAN+U) used 5.0 vCPU-hours.", "Of these, the runs added for the analysis of the band edges (methods run: r²SCAN+U) used 5.3 vCPU-hours.", "A calculation may also rest on runs that weren't added for it."]}}